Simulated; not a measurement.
{"formula": "Ba3SbN", "space_group": "P6_3/mmc", "property": "point defect", "of": {"defect": "O on Sb's site"}, "method": {"name": "DD-RSH-CAM supercell at one k-point, with the atoms held where r²SCAN+rVV10 left them after a search in PBEsol, and corrected for its size", "program": "VASP 6.6.1, with our DFT code for the band gap and the permittivities, our DFT code for the step to the valence-band top, and pydefect 0.10.1 for the correction", "known_error": "Seventeen donors' levels were 0.19 eV from measured ones on average, but the six deeper than 0.1 eV were 0.4 off and the worst 1.7. Any check of this hybrid's levels against measurement, here or in the notes, used r²SCAN's step from the supercell's highest filled level to the valence-band top. None was repeated with the hybrid's own step, which is used here. That step is calculated in our DFT code, and is taken to be the same in VASP."}, "notes": ["Charges from +1 to −1 were calculated, in a supercell of 50 atoms whose images lie 10.0 Å apart. There, at one mean-value k-point, away from Γ, VASP relaxed twelve defect structures with PBEsol, and then, with r²SCAN+rVV10, the best at each charge that the defect held. A relaxation stops, often at its first step in the second functional, once it is predicted to gain under 4 meV more in the first or 8 meV in the second, and that gain is counted. One that runs out of steps may have up to 50 meV left. The size correction (after Kumagai and Oba) uses a static permittivity of 25 to 49 by axis.", "The remaining notes are on the crystal's structure and ground state.", "Without spin–orbit coupling, a narrow gap in r²SCAN+rVV10 of a compound of Sb, Te, Hg or Tl can be too wide as well as too narrow."], "caution": "Some of these results are doubtful; see the notes after them.", "structure": {"cell": {"a": 7.529, "c": 6.627}, "sites": [["Ba", "6h", 0.8396, 0.6792, 0.25], ["Sb", "2c", "1/3", "2/3", 0.25], ["N", "2a", 0, 0, 0]], "relaxed_in": "r²SCAN+rVV10", "starting_structure": "a calculated one from the Materials Project"}, "values": {"host_band_gap_eV": 1.5, "stable_charges": null, "transition_levels": [{"charges": "+1/0", "above_valence_band_eV": 0.76, "below_conduction_band_eV": 0.73}, {"charges": "0/-1", "above_valence_band_eV": null, "below_conduction_band_eV": null}]}, "ground_state": {"method": "r²SCAN+rVV10", "program": "our DFT code", "energy_above_hull_meV_per_atom": 0, "magnetic_order": "none"}, "notes_on_the_results": {"notes": ["VASP then ran DD-RSH-CAM on three of the defect's structures and on the perfect cell, with the atoms held. Those are the states that were stable in r²SCAN or might become so, and the hybrid hasn't tested any other charge. The valence-band top is the perfect cell's highest level, moved by DD-RSH-CAM's own step from its k-point to the true top, and the gap of 1.5 eV is DD-RSH-CAM's by our DFT code. These values leave out spin–orbit coupling, which narrows the ground state's gap by 0.09 eV. The step from the perfect cell's highest filled level to the valence-band top is 0.32 eV, by two DD-RSH-CAM runs in our DFT code on r²SCAN+rVV10's structures: the perfect supercell at its one k-point, and the crystal's own cell on a k-mesh. Having only one k-point shifts that level, usually downwards through the exact exchange, and counting the step from it cancels that error. DD-RSH-CAM's share of exact exchange falls from 100% at short range to 11% at long range, which is the inverse of the crystal's electronic permittivity, and is half way between at 0.4 Å.", "A carrier is widely spread in the hybrid. In so small a cell its exchange with itself and the size correction then make its level too deep, so that isn't settled.", "As the Fermi level rises through the gap, the defect's charge seems to go from +1 to 0, then −1. (+1/0) lies 0.76 eV above the valence-band top and 0.73 eV below the conduction-band bottom. (0/−1) isn't settled, and came out 1.35 eV above the valence-band top and 0.14 eV below the conduction-band bottom.", "Counting from the valence-band top, the study from r²SCAN+rVV10's energies, in HSE06's gap of 1.4 eV, has (+1/0) at 0.67 eV. That puts (+1/0) 0.76 eV below HSE06's conduction-band bottom. That study's figures are by VASP.", "At a charge of +1, it has 4 Ba at 2.66 to 2.80 Å, where Sb had 12 Ba at 3.77 to 4.01 Å (of which 8 Ba are now 4.22 to 5.79 Å away), and lies 1.7 Å off the site. At a charge of 0, with one unpaired electron and 53% of the atoms' spin on one O and three Ba, it has 5 Ba at 2.52 to 3.89 Å, where Sb had 12 Ba at 3.77 to 4.01 Å (of which 7 Ba are now 4.21 to 5.68 Å away), and lies 1.8 Å off the site, and 2 Ba atoms have moved 0.7 to 0.8 Å towards the defect's site. At a charge of −1, it has 5 Ba at 2.47 to 3.96 Å, where Sb had 12 Ba at 3.77 to 4.01 Å (of which 7 Ba are now 4.22 to 5.73 Å away), and lies 2.0 Å off the site, and 2 Ba atoms have moved 0.7 to 0.8 Å towards the defect's site.", "At a charge of −1 a carrier has a wide orbital, which in so small a cell gains up to 0.17 eV too much by exchange with itself, so it may be bound that much less.", "At a charge of −1 the extra electrons spread widely from each of the search's usual starting structures that settled in PBEsol, whose conduction band lies too low. So four distorted starting structures were relaxed again at a k-point where that band lies 0.32 eV higher. The lowest structure that kept those electrons localised gave no such state back at the usual k-point, with its atoms held. A DX centre isn't ruled out.", "At a charge of −1 it has moved so far that it is really an interstitial beside a vacancy. Only the nearest neighbours are listed, so longer bonds may be left out.", "The remaining notes are on the crystal's structure and ground state.", "Learned potentials relaxed some other structures of this formula and put them higher, and DFT didn't calculate them, so one may still be lower."]}, "run_times": {"this_property": ["Our DFT code, r²SCAN DFPT permittivity and Born charges with their ground state (10 atoms, 80 k-points, 252-point k-mesh for the density and further k-points of its own for the field's response): 31 s on 16 vCPUs (AMD EPYC).", "Our DFT code, RPA@r²SCAN dielectric matrix at one q-point with its ground state (10 atoms, 2 k-points, 1,357 empty bands, 150 eV screening cutoff): 35 s on 16 vCPUs (AMD EPYC).", "Our DFT code, DD-RSH-CAM single point (10 atoms, 4×4×4 k-mesh): 63 s on 16 vCPUs (AMD EPYC).", "Our DFT code, DD-RSH-CAM's screened stand-in single point with band energies (10 atoms, 4×4×4 k-mesh, bands at 2 k-points): 1.7 min on 16 vCPUs (AMD EPYC).", "Our DFT code, r²SCAN single point, 2 runs (10 atoms): 8 s (36 k-points) and 11 s (150 k-points) on 4 vCPUs.", "Our DFT code, r²SCAN single point with band energies, 2 runs (10 atoms, 36 k-points): 10 s (bands at 3 k-points) and 16 s (bands at 40 k-points) on 4 vCPUs (AMD EPYC).", "Our DFT code, HSE06 single point with band energies (10 atoms, 4×4×4 k-mesh, bands at 2 k-points): 89 s on 16 vCPUs (AMD EPYC).", "Our DFT code, r²SCAN single point with band energies (10 atoms, 80 k-points, bands at 4 k-points): 9 s on 4 vCPUs (AMD EPYC).", "Our DFT code, r²SCAN DFPT Γ-point phonons, permittivity and Born charges with their ground state (10 atoms, 80 k-points, 252-point k-mesh for the density and further k-points of its own for the field's response): 62 s on 16 vCPUs (AMD EPYC).", "pydefect, finite-size charge corrections, 13 runs: 2 to 3 s each on 4 vCPUs, summing to 29 s.", "Our DFT code, DD-RSH-CAM single point of the perfect supercell for the step to the valence-band top (50 atoms, 1 k-point): 81 s on 16 vCPUs (Intel Xeon).", "Our DFT code, DD-RSH-CAM single point with band edges for the step to the valence-band top (10 atoms, 64 k-points): 86 s on 16 vCPUs (Intel Xeon).", "Its runs, timed or not, include those on the perfect crystal, and the semilocal search for the defect's structures."]}}